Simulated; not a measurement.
{"formula": "Ni4IrPt3", "space_group": "C2/m", "property": "relaxed structure and formation energy", "method": {"name": "r²SCAN", "program": "dft", "known_error": "On magnetic metals in our tests, it missed measured formation enthalpies by 0.08 eV per atom and volumes by 2% on average. Its competing phases and elements may have used any of our builds. Put on one zero, their energies agreed within 0.13 meV per atom in nine of ten, but about one magnetic run in fifty ended in another state."}, "notes": ["A learned potential took the relaxation's first steps, and DFT finished it. No distortion of lower symmetry was looked for, except any that an order of spins or orbitals brings, so the crystal may be unstable against one.", "The values with spin–orbit coupling rest on a further run, with no atom moved and the spins started along c. All the others leave it out.", "The hull is built from a list of measured and predicted phases of these elements, in the same method. Most of those were relaxed by a learned potential and then loosely by DFT, which in a few left the potential's cell as it was.", "In our tests the cohesive energies of 22 transition metals missed by 0.4 eV per atom on average, and a compound carries its elements' errors in proportion.", "The states at the Fermi level are averaged over about 0.1 eV.", "A label such as Ni1 counts that element's sites, in the structure's order.", "The formation energy is relative to ferromagnetic fcc Ni, fcc Ir and fcc Pt.", "Our list of phases has no other structure of this formula, so none was compared.", "The magnetic orders were compared without spin–orbit coupling, which is strong on Ir, and can change which is lowest.", "r²SCAN can give a metal moments that are too large, or that the real one lacks, and can choose the wrong order."], "values": {"formation_energy_eV_per_atom": -0.071, "energy_above_hull_meV_per_atom": 33, "cohesive_energy_eV_per_atom": 5.42, "band_gap_eV": 0.0, "states_at_fermi_level_per_eV_per_atom": 0.98, "unenhanced_sommerfeld_coefficient_mJ_per_K2_per_mol_of_atoms": 2.31, "density_g_per_cm3": 16.17, "volume_Å3_per_atom": 13.0, "magnetic_order": "ferromagnetic", "kind_of_order_is_decided_in_this_method": true, "net_moment_μB_per_formula_unit": 5.46, "formation_energy_with_spin_orbit_eV_per_atom": -0.068, "band_gap_with_spin_orbit_eV": 0.0, "states_at_fermi_level_with_spin_orbit_per_eV_per_atom": 1.03, "dimensions_of_bonding": 3, "is_polar": false, "nearest_neighbours_Å": {"Ni–Pt": 2.59, "Ni–Ir": 2.6}, "neighbours": {"Ni1": "5 Pt at 2.59 to 2.63 Å, 3 Ir (1 at 2.60 and 2 at 2.61 Å) and 4 Ni (2 at 2.67 and 2 at 2.69 Å) [cuboctahedron]", "Ni2": "1 Ir at 2.60 Å, 7 Pt (4 at 2.61, 2 at 2.63 and 1 at 2.64 Å) and 4 Ni (2 at 2.69 and 2 at 2.72 Å) [cuboctahedron]", "Ir": "8 Ni (4 at 2.60 and 4 at 2.61 Å) and 4 Pt at 2.68 Å [cuboctahedron]", "Pt1": "8 Ni (4 at 2.61 and 4 at 2.63 Å) and 4 Pt at 2.71 Å [cuboctahedron]", "Pt2": "8 Ni at 2.59 to 2.64 Å, 2 Ir at 2.68 Å and 2 Pt at 2.71 Å [cuboctahedron]"}, "shortest_distances_of_other_pairs_Å": {"Ir–Ir": 3.81}, "lowest_mixture_of_other_formulas": [{"formula": "NiPt", "space_group": "P4/mmm", "share_of_atoms": 0.625, "formation_energy_eV_per_atom": -0.132, "structure_is_from": "the Materials Project"}, {"formula": "Ni3Pt", "space_group": "Pm-3m", "share_of_atoms": 0.25, "formation_energy_eV_per_atom": -0.09, "structure_is_from": "the Materials Project"}, {"formula": "Ir", "share_of_atoms": 0.125}], "energy_above_that_mixture_meV_per_atom": 33}, "structure": {"cell": {"a": 8.112, "b": 3.809, "c": 7.627, "beta": 118.05}, "sites": [["Ni", "4i", 0.2506, 0, 0.8779], ["Ni", "4i", 0.25, 0, 0.3723], ["Ir", "2a", 0, 0, 0], ["Pt", "2c", 0, 0, 0.5], ["Pt", "4i", 0.4984, 0, 0.7523]], "relaxed_in": "r²SCAN", "before_relaxation": {"source": "a calculated one from the Alexandria database", "space_group": "C2/m", "cell": {"a": 8.156, "b": 3.83, "c": 7.669, "beta": 118.04}, "sites": [["Ni", "4i", 0.2492, 0, 0.8786], ["Ni", "4i", 0.2506, 0, 0.3716], ["Ir", "2a", 0, 0, 0], ["Pt", "2c", 0, 0, 0.5], ["Pt", "4i", 0.4971, 0, 0.7527]]}}, "run_times": {"relaxation_and_ground_state": ["The learned potential PET-OMat, first guess at the structure, which DFT may not use (8 atoms): 9 s on 4 vCPUs (AMD EPYC).", "r²SCAN single point, 2 runs (8 atoms): 14 s (450 k-points, light settings) and 16 s (98 k-points, spin-polarised) on 4 vCPUs (AMD EPYC).", "r²SCAN single point, 47 runs (spin-polarised): from 9 s (8 atoms, 450 k-points, light settings) to 81 s (16 atoms, 240 k-points, light settings) on 16 vCPUs (AMD EPYC), summing to 19 min.", "r²SCAN relaxation, 2 runs (8 atoms, 400 k-points, spin-polarised, 5 steps): 16 to 34 s each on 16 vCPUs (AMD EPYC).", "r²SCAN single point with band energies, 2 runs (8 atoms, 882 k-points, bands at 318 k-points, spin-polarised): 29 to 33 s each on 16 vCPUs (AMD EPYC).", "r²SCAN single point with density of states (8 atoms, 192 k-points, 1,536-point k-mesh for the density of states, spin-polarised): 17 s on 16 vCPUs (AMD EPYC).", "r²SCAN+SOC single point with density of states (8 atoms, 192 k-points, 1,536-point k-mesh for the density of states): 63 s on 16 vCPUs (AMD EPYC).", "Together these used 6.1 vCPU-hours."]}}